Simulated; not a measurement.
{"formula": "La2Pd3Sn4Ge", "space_group": "P-4m2", "property": "Bader charges", "method": {"name": "r²SCAN, with Bader's analysis of the density", "program": "our DFT code", "known_error": "In our tests on over 100 crystals, our DFT code's and VASP's mean charges of an element differed by 0.01 e in the median, and by about 0.3 e at most, in perchlorates, where our DFT code's match a calculation with all the electrons."}, "notes": ["Sites are numbered by element in the order of the structure's list, and are given only where an element's atoms differ by 0.05 e or more.", "A Bader charge is not an oxidation state: in a salt it's usually smaller, and in an alloy it also counts how the atoms share the space.", "Our own script averages the atoms' charges, and gives any maximum of the density on a bond between two like atoms of a non-metal or metalloid to those atoms.", "Electrons between the atoms, as in an electride, count as an atom's unless the density has a maximum there.", "The values leave out spin–orbit coupling."], "values": {"mean_charges_e": {"La": 1.56, "Pd": -0.98, "Sn": 0.09, "Ge": -0.52}, "charges_of_unlike_sites_e": {"Pd1": -0.87, "Pd2": -1.04, "Sn1": 0.13, "Sn2": 0.13, "Sn3": 0.04}, "mean_basin_volumes_Å3": {"La": 24.1, "Pd": 23.1, "Sn": 23.1, "Ge": 22.3}}, "structure": {"cell": {"a": 4.669, "c": 10.643}, "sites": [["La", "2g", 0, 0.5, 0.2462], ["Pd", "1a", 0, 0, 0], ["Pd", "2g", 0, 0.5, 0.6248], ["Sn", "1c", 0.5, 0.5, 0.5], ["Sn", "1d", 0, 0, 0.5], ["Sn", "2g", 0, 0.5, 0.8675], ["Ge", "1b", 0.5, 0.5, 0]], "relaxed_in": "r²SCAN", "starting_structure": "a calculated one from the Alexandria database"}, "ground_state": {"method": "r²SCAN", "program": "our DFT code", "energy_above_hull_meV_per_atom": 63, "magnetic_order": "none"}, "run_times": {"this_property": ["Our DFT code, r²SCAN single point with Bader charges (10 atoms, 384 k-points): 55 s on 4 vCPUs (AMD EPYC)."]}}